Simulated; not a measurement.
{"property": "binding energies and charge levels of a defect pair", "host": "monoclinic HfO₂", "formula": "HfO2", "space_group": "P2_1/c", "defect": "C on a site of O next to Ta on a site of Hf", "symbol": "C_O–Ta_Hf", "method": "The defects' values and the gaps are calculated by DFT, and not measured. The main ones are the hybrid HSE06's, with PBE0's and r²SCAN's beside them where those were obtained. The program is the DFT code, a plane-wave PAW code, at 420 eV, with one mean-value k-point in each supercell. In every functional the cell is held at r²SCAN's lattice, and the host's sites and the distances between them are r²SCAN's. At each charge r²SCAN relaxed many starts in the small cell (sites, bonds made or broken, spins and random moves), and the best of those in the main cell. HSE06 then relaxed the best few at the charges that might be stable, with further starts where a carrier might settle on one atom. PBE0, whose gap is wider, relaxed HSE06's lowest states again. Charged cells have Kumagai and Oba's correction (Phys. Rev. B 89, 195205), by our own code, with the static permittivity. Band edges are the perfect crystal's in the same functional, a hybrid's from a coarse mesh plus r²SCAN's change to a fine one, and they aren't shifted to the measured gap. As a check of the size, r²SCAN's lowest structures were relaxed again in the large cell. There is no spin–orbit coupling, dispersion term or vibrational energy. Each run's spin is collinear and fixed. Open shells with no net spin were tried only on dangling bonds in a covalent crystal, or where some moments had turned over by themselves. Holes on separate anions were mostly tried only with parallel spins, so their net spin is undecided.", "known_error": "Against 60 measured levels of pairs, most of them in Si and none a deep one in an oxide, this method's HSE06 missed by 0.09 eV on average and by at most 0.42, so close levels or spins may be in the wrong order, and 14 of the 60 came out metastable or at or beyond a band's edge. Against 18 measured binding energies HSE06 missed by 0.21 eV on average and by at most 0.74, nearly always binding too strongly. Other functionals' values weren't checked against measurements. Levels in wide-gap oxides and nitrides are probably less sure, since they move with the share of exact exchange. The large cell moved about 95% of r²SCAN's levels and bindings by 0.09 eV or less, though it tends to move a layered host's further. Searching 61 defects again, with three times the random moves, found a lower state in HSE06 for 5 of them, by 0.2 to 0.5 eV, and at 7 of 183 stable charges.", "definitions": "The two parts are nearest neighbours of their kinds of site, and an interstitial lies beside its partner or on an atom beside it. A binding energy is the separate parts' energy less the pair's, so it's positive where they attract. At a fixed charge the parts share it in the cheapest way that their counted states allow, which may leave a hole (h⁺) or an electron (e⁻) to the crystal. At a given Fermi level each has its own stable charge, and electrons come and go at that level. A neutral defect is the lowest of its neutral state and its charged ones with their carriers given to the crystal, at the band's edge or self-trapped. Each charge has the lowest sites, shape and spin that were found for it, so a level may join states on unlike sites. Levels are thermodynamic. Stable charges, structures and unlabelled values are HSE06's. A level at or just beyond an edge is of a localised state, and may lie inside the real gap, above all where HSE06's is too narrow. Another functional's values are for the same charges, from its own valence band, and may lie outside its own gap. They're left out where no such state was obtained in it, or its lowest isn't counted. A state isn't counted if a carrier has over 30% of its weight spread on the far half of the atoms, so shallow, hydrogen-like levels are missing, and such a donor or acceptor shows as charged across the gap. Nor is one in which the host breaks down at an extreme charge, by joining its anions with more holes than the parts bring or by further atoms leaving their sites, though most that have a milder charge's shape do count, as do most pairs with v_O at +2. Such states weren't searched in full. A state's energy is its cell's less the perfect cell's, with its electrons exchanged at the valence band's top and no reservoir for its atoms. Its nearest atoms are in Å from its middle. An atom's moment is the spin in its share of the cell, which can be a neighbour's dangling bond's. A small v is a vacancy.", "notes_with_values_in_HSE06_unless_they_name_another_method": ["Some of these results are doubtful; see the notes after them."], "band_gap_eV": {"HSE06": 5.69, "PBE0": 6.45, "r2SCAN": 4.59}, "binding_energies": {"at_fixed_charge": [{"reaction": "C_O(+6) + Ta_Hf(+1) → C_O–Ta_Hf(+7)", "binding_eV": {"HSE06": -1.99, "PBE0": -2.01, "r2SCAN": -1.98}}, {"reaction": "C_O(+4) + Ta_Hf(+1) → C_O–Ta_Hf(+5)", "binding_eV": {"HSE06": -0.85, "PBE0": -0.86, "r2SCAN": -0.78, "r2SCAN_in_the_large_cell": -0.89}}, {"reaction": "C_O(+3) + Ta_Hf(+1) → C_O–Ta_Hf(+4)", "binding_eV": {"HSE06": -0.41, "PBE0": -0.42, "r2SCAN": -0.39, "r2SCAN_in_the_large_cell": -0.45}}, {"reaction": "C_O(+2) + Ta_Hf(+1) → C_O–Ta_Hf(+3)", "binding_eV": {"HSE06": 0.11, "PBE0": 0.1, "r2SCAN": -0.03, "r2SCAN_in_the_large_cell": -0.02}}, {"reaction": "C_O(+1) + Ta_Hf(+1) → C_O–Ta_Hf(+2)", "binding_eV": {"HSE06": 0.38, "PBE0": 0.38, "r2SCAN": 0.36, "r2SCAN_in_the_large_cell": 0.36}}, {"reaction": "C_O(-2) + Ta_Hf(+1) → C_O–Ta_Hf(-1)", "binding_eV": {"HSE06": 1.35, "PBE0": 1.35, "r2SCAN": 1.31, "r2SCAN_in_the_large_cell": 1.33}}, {"reaction": "C_O(-2) + Ta_Hf(0) → C_O–Ta_Hf(-2)", "binding_eV": {"HSE06": 0.38, "PBE0": 0.37, "r2SCAN": 0.45, "r2SCAN_in_the_large_cell": 0.46}}], "by_fermi_level_in_HSE06": [{"fermi_level": "the host's own trapped hole's", "reaction": "C_O(+6) + Ta_Hf(+1) → C_O–Ta_Hf(+7)", "binding_eV": {"HSE06": -1.99}}, {"fermi_level": "mid-gap", "reaction": "C_O(+3) + Ta_Hf(+1) + 5 e⁻ → C_O–Ta_Hf(-1)", "binding_eV": {"HSE06": 0.92}}, {"fermi_level": "the conduction band's bottom", "reaction": "C_O(-2) + Ta_Hf(-1) → C_O–Ta_Hf(-2) + e⁻", "binding_eV": {"HSE06": -0.13}}], "between_neutral_defects_in_HSE06": {"binding_eV": {"HSE06": 2.69}, "with_their_carriers_in_the_crystal": []}, "further_apart_in_r2SCAN": {"charge": -1, "about": "Some pairings beyond nearest neighbours, on the nearest pair's kinds of site, each relaxed once at its spin, with no search. A negative energy means that it's bound more strongly.", "pairings": [{"sites_apart_Å": 3.84, "energy_above_the_nearest_pair_eV": {"r2SCAN": 0.9}}, {"sites_apart_Å": 4.02, "energy_above_the_nearest_pair_eV": {"r2SCAN": 0.91}}, {"sites_apart_Å": 4.24, "energy_above_the_nearest_pair_eV": {"r2SCAN": 0.92}}, {"sites_apart_Å": 4.36, "energy_above_the_nearest_pair_eV": {"r2SCAN": 0.95}}, {"sites_apart_Å": 4.45, "energy_above_the_nearest_pair_eV": {"r2SCAN": 0.9}}, {"sites_apart_Å": 4.49, "energy_above_the_nearest_pair_eV": {"r2SCAN": 0.78}}, {"sites_apart_Å": 4.6, "energy_above_the_nearest_pair_eV": {"r2SCAN": 0.91}}, {"sites_apart_Å": 4.92, "energy_above_the_nearest_pair_eV": {"r2SCAN": 0.98}}]}}, "stable_charges_in_HSE06": [7, 5, 4, 3, 2, -1, -2], "charge_transition_levels": [{"transition": "(+7/+5)", "above_valence_band_eV": {"HSE06": 1.49, "PBE0": 1.87, "r2SCAN": 0.66}, "below_conduction_band_in_HSE06_eV": 4.2}, {"transition": "(+5/+4)", "above_valence_band_eV": {"HSE06": 2.19, "PBE0": 2.56, "r2SCAN": 1.35, "r2SCAN_in_the_large_cell": 1.32}, "below_conduction_band_in_HSE06_eV": 3.5}, {"transition": "(+4/+3)", "above_valence_band_eV": {"HSE06": 2.43, "PBE0": 2.82, "r2SCAN": 1.75, "r2SCAN_in_the_large_cell": 1.67}, "below_conduction_band_in_HSE06_eV": 3.26}, {"transition": "(+3/+2)", "above_valence_band_eV": {"HSE06": 2.51, "PBE0": 2.89, "r2SCAN": 1.6, "r2SCAN_in_the_large_cell": 1.61}, "below_conduction_band_in_HSE06_eV": 3.18}, {"transition": "(+2/-1)", "above_valence_band_eV": {"HSE06": 2.65, "PBE0": 3.04, "r2SCAN": 1.87, "r2SCAN_in_the_large_cell": 1.88}, "below_conduction_band_in_HSE06_eV": 3.04}, {"transition": "(-1/-2)", "above_valence_band_eV": {"HSE06": 5.52, "PBE0": 5.93, "r2SCAN": 4.73, "r2SCAN_in_the_large_cell": 4.73}, "below_conduction_band_in_HSE06_eV": 0.16}], "levels_of_metastable_charges_between": [{"transition": "(+7/+6)", "above_valence_band_eV": {"HSE06": 1.95, "r2SCAN": 1.12}, "below_conduction_band_in_HSE06_eV": 3.73}, {"transition": "(+6/+5)", "above_valence_band_eV": {"HSE06": 1.02, "r2SCAN": 0.2}, "below_conduction_band_in_HSE06_eV": 4.66}, {"transition": "(+2/+1)", "above_valence_band_eV": {"HSE06": 2.69, "PBE0": 3.09, "r2SCAN": 2.0, "r2SCAN_in_the_large_cell": 2.03}, "below_conduction_band_in_HSE06_eV": 3.0}, {"transition": "(+1/0)", "above_valence_band_eV": {"HSE06": 2.64, "PBE0": 3.01, "r2SCAN": 1.69, "r2SCAN_in_the_large_cell": 1.68}, "below_conduction_band_in_HSE06_eV": 3.05}, {"transition": "(0/-1)", "above_valence_band_eV": {"HSE06": 2.62, "PBE0": 3.01, "r2SCAN": 1.92, "r2SCAN_in_the_large_cell": 1.93}, "below_conduction_band_in_HSE06_eV": 3.07}], "levels_at_or_just_beyond_an_edge_in_HSE06": [{"transition": "(-2/-3)", "above_valence_band_eV": {"HSE06": 5.99, "r2SCAN": 5.09}, "below_conduction_band_in_HSE06_eV": -0.3}], "parts_alone": {"C_O": {"stable_charges_in_HSE06": [6, 4, 3, 1, -2], "charge_transition_levels": [{"transition": "(+6/+4)", "above_valence_band_eV": {"HSE06": 2.06, "PBE0": 2.44, "r2SCAN": 1.26, "r2SCAN_in_the_large_cell": 1.26}, "below_conduction_band_in_HSE06_eV": 3.62}, {"transition": "(+4/+3)", "above_valence_band_eV": {"HSE06": 2.62, "PBE0": 3.0, "r2SCAN": 1.74, "r2SCAN_in_the_large_cell": 1.76}, "below_conduction_band_in_HSE06_eV": 3.07}, {"transition": "(+3/+1)", "above_valence_band_eV": {"HSE06": 2.87, "PBE0": 3.25, "r2SCAN": 2.06, "r2SCAN_in_the_large_cell": 2.05}, "below_conduction_band_in_HSE06_eV": 2.82}, {"transition": "(+1/-2)", "above_valence_band_eV": {"HSE06": 2.97, "PBE0": 3.36, "r2SCAN": 2.19, "r2SCAN_in_the_large_cell": 2.2}, "below_conduction_band_in_HSE06_eV": 2.72}], "levels_of_metastable_charges_between": [{"transition": "(+6/+5)", "above_valence_band_eV": {"HSE06": 2.76, "r2SCAN": 1.94}, "below_conduction_band_in_HSE06_eV": 2.93}, {"transition": "(+5/+4)", "above_valence_band_eV": {"HSE06": 1.36, "r2SCAN": 0.58}, "below_conduction_band_in_HSE06_eV": 4.32}, {"transition": "(+3/+2)", "above_valence_band_eV": {"HSE06": 2.95, "PBE0": 3.33, "r2SCAN": 2.12, "r2SCAN_in_the_large_cell": 2.11}, "below_conduction_band_in_HSE06_eV": 2.74}, {"transition": "(+2/+1)", "above_valence_band_eV": {"HSE06": 2.79, "PBE0": 3.17, "r2SCAN": 1.99, "r2SCAN_in_the_large_cell": 1.99}, "below_conduction_band_in_HSE06_eV": 2.9}, {"transition": "(+1/0)", "above_valence_band_eV": {"HSE06": 3.08, "PBE0": 3.48, "r2SCAN": 2.31, "r2SCAN_in_the_large_cell": 2.32}, "below_conduction_band_in_HSE06_eV": 2.61}, {"transition": "(0/-1)", "above_valence_band_eV": {"HSE06": 2.87, "PBE0": 3.24, "r2SCAN": 1.99, "r2SCAN_in_the_large_cell": 2.0}, "below_conduction_band_in_HSE06_eV": 2.82}, {"transition": "(-1/-2)", "above_valence_band_eV": {"HSE06": 2.96, "PBE0": 3.36, "r2SCAN": 2.26, "r2SCAN_in_the_large_cell": 2.28}, "below_conduction_band_in_HSE06_eV": 2.73}]}, "Ta_Hf": {"stable_charges_in_HSE06": [1, 0, -1], "charge_transition_levels": [{"transition": "(+1/0)", "above_valence_band_eV": {"HSE06": 4.55, "PBE0": 4.95, "r2SCAN": 3.86, "r2SCAN_in_the_large_cell": 3.86}, "below_conduction_band_in_HSE06_eV": 1.13}, {"transition": "(0/-1)", "above_valence_band_eV": {"HSE06": 5.18, "PBE0": 5.58, "r2SCAN": 4.34, "r2SCAN_in_the_large_cell": 4.34}, "below_conduction_band_in_HSE06_eV": 0.51}]}}, "states": [{"method": "HSE06", "charge": 7, "stable_for_fermi_levels_eV": [0.0, 1.49], "net_spin_μB": 0, "structure": "One C lies between the sites, with 3 O at 1.26 to 1.28 Å and 3 Hf at 2.55 to 2.65 Å. One Ta lies on a 7-fold site of Hf, with 6 O at 1.83 to 2.36 Å. A 3-fold site of O is empty, 4.38 Å from the C and 2.26 Å from the Ta. Those two atoms are 3.08 Å apart. Of the host's other atoms, these have drawn apart: Hf–O from 2.14 to 3.16 Å.", "energy_eV": {"HSE06": 6097.111}, "of_which_Kumagai_Oba_correction_eV": 3.869, "nearest_atoms": ["C 2.40 -0.14 -0.19", "Ta -0.61 -0.81 -0.30", "O 3.04 0.69 0.50", "O 2.75 -1.36 -0.26", "O 1.40 0.31 -0.86", "O -0.29 0.70 0.90", "O -2.30 -1.49 -0.35", "O -1.12 0.18 -1.89", "O 0.12 -1.91 1.19", "O 0.56 -2.04 -1.39", "Hf -3.71 2.11 0.14", "Hf -1.09 1.67 2.54", "O 3.80 0.05 -2.02", "O -2.75 2.60 1.96", "Hf 4.90 -0.65 -0.31", "Hf 2.08 -1.03 -2.64", "Hf 1.43 2.29 0.29", "O -2.32 3.42 -0.55", "O -2.23 0.12 3.09", "O -4.08 0.58 -1.21", "O -4.54 0.49 1.37"], "next_state_found": {"method": "HSE06", "higher_by_eV": {"HSE06": 0.22}, "net_spin_μB": 0, "structure": "One O lies between the sites, with 1 C at 1.29 Å, 5 O at 2.23 to 2.79 Å, 1 Ta at 2.29 Å and 2 Hf at 2.39 to 2.82 Å. One C lies between the sites, with 3 O at 1.27 to 1.29 Å and 2 Hf at 2.72 to 2.77 Å. One Ta lies 0.45 Å from a 7-fold site of Hf, with 6 O at 1.84 to 2.29 Å. A 4-fold site of O is empty, 1.97 Å from the O, 2.80 Å from the C and 2.62 Å from the Ta. A 4-fold site of O is empty, 1.03 Å from the O, 2.09 Å from the C and 2.53 Å from the Ta. The two empty sites are 2.57 Å apart."}}, {"method": "HSE06", "charge": 6, "stable_for_fermi_levels_eV": null, "net_spin_μB": 1, "structure": "One C lies between the sites, with 3 O at 1.34 to 1.37 Å and 2 Hf at 2.61 to 2.68 Å. One Ta lies on a 7-fold site of Hf, with 6 O at 1.91 to 2.12 Å. A 4-fold site of O is empty, 2.12 Å from the C and 2.39 Å from the Ta. Those two atoms are 2.99 Å apart. Its largest moments, in μB, are 0.56 on C, 0.10 on O and 0.10 on O.", "energy_eV": {"HSE06": 6099.065}, "of_which_Kumagai_Oba_correction_eV": 2.756}, {"method": "HSE06", "charge": 5, "stable_for_fermi_levels_eV": [1.49, 2.19], "net_spin_μB": 0, "structure": "One C lies between the sites, with 2 O at 1.29 to 1.31 Å, 1 Ta at 2.37 Å and 3 Hf at 2.66 to 2.80 Å. One Ta lies on a 7-fold site of Hf, with 6 O at 1.89 to 2.24 Å and 1 C at 2.37 Å. One O lies between the sites, with 1 C at 1.29 Å, 5 O at 2.20 to 2.72 Å and 3 Hf at 2.23 to 2.74 Å. A 3-fold site of O is empty, 1.14 Å from the C, 2.20 Å from the Ta and 2.00 Å from the O. A 3-fold site of O is empty, 2.28 Å from the C, 4.02 Å from the Ta and 1.00 Å from the O. The two empty sites are 2.83 Å apart. Of the host's other atoms, these have drawn apart: Hf–O from 2.14 to 3.12 Å.", "energy_eV": {"HSE06": 6100.089}, "of_which_Kumagai_Oba_correction_eV": 1.845, "nearest_atoms": ["C -0.04 0.03 -0.65", "Ta 1.09 1.98 0.07", "O -0.11 -1.05 0.06", "O -0.31 -0.12 -1.93", "O -0.23 3.16 0.73", "O 2.50 2.99 -0.87", "O 1.59 0.55 1.42", "O 0.24 2.47 -1.74", "O 2.10 2.95 1.65", "O 2.08 0.36 -1.12", "Hf 1.05 -3.39 -0.07", "Hf -2.25 -0.76 0.61", "Hf 0.56 -1.01 2.72", "O 1.85 -2.19 1.57", "Hf -1.58 1.68 -2.16", "O -2.88 0.43 -1.03", "O -1.16 0.01 2.18", "O -0.79 -4.17 -0.13", "O 0.35 -2.76 -1.95", "O -0.65 -2.54 3.27", "Hf 1.57 -1.21 -2.58", "O -2.62 -2.16 -0.92", "O -2.54 3.03 -0.95"], "next_state_found": {"method": "HSE06", "higher_by_eV": {"HSE06": 0.17}, "net_spin_μB": 0, "structure": "One C lies between the sites, with 3 O at 1.41 to 1.46 Å, 1 Ta at 2.51 Å and 2 Hf at 2.64 to 2.77 Å. One Ta lies on a 7-fold site of Hf, with 6 O at 1.92 to 2.15 Å and 1 C at 2.51 Å. A 4-fold site of O is empty, 1.91 Å from the C and 2.26 Å from the Ta. Those two atoms are 2.51 Å apart."}}, {"method": "HSE06", "charge": 4, "stable_for_fermi_levels_eV": [2.19, 2.43], "net_spin_μB": 1, "structure": "One C lies between the sites, with 2 O at 1.37 to 1.38 Å, 1 Ta at 2.34 Å and 2 Hf at 2.39 to 2.64 Å. One Ta lies on a 7-fold site of Hf, with 6 O at 1.91 to 2.24 Å and 1 C at 2.34 Å. Those two atoms are 2.34 Å apart. Of the host's other atoms, these have drawn apart: Hf–O from 2.14 to 3.17 Å. Its largest moments, in μB, are 0.50 on C and 0.10 on O.", "energy_eV": {"HSE06": 6102.276}, "of_which_Kumagai_Oba_correction_eV": 1.144, "nearest_atoms": ["C -0.63 -0.94 -0.29", "Ta 0.63 0.94 0.29", "O -0.76 -1.14 -1.64", "O -0.52 -2.12 0.42", "O -0.67 2.17 0.97", "O 2.04 1.99 -0.65", "O 1.17 -0.46 1.65", "O -0.22 1.45 -1.51", "O 1.66 1.95 1.88", "O 1.71 -0.61 -0.91", "Hf -2.63 -1.72 0.77", "Hf -2.04 0.61 -1.89", "O -3.44 -0.60 -0.86", "Hf 1.09 -2.17 -2.31", "O -1.62 -0.98 2.46"], "next_state_found": {"method": "HSE06", "higher_by_eV": {"HSE06": 0.39}, "net_spin_μB": 1, "structure": "One Ta lies 0.30 Å from a 7-fold site of Hf, with 6 O at 1.99 to 2.10 Å and 1 C at 2.22 Å. One C lies between the sites, with 2 O at 1.37 to 1.38 Å, 1 Ta at 2.22 Å and 1 Hf at 2.49 Å. A 3-fold site of O is empty, 2.30 Å from the Ta and 1.07 Å from the C. Those two atoms are 2.22 Å apart. Its largest moments, in μB, are 0.55 on C, 0.11 on O and 0.10 on Ta."}}, {"method": "HSE06", "charge": 3, "stable_for_fermi_levels_eV": [2.43, 2.51], "net_spin_μB": 0, "structure": "One Ta lies 0.40 Å from a 7-fold site of Hf, with 6 O at 1.96 to 2.27 Å and 1 C at 2.02 Å. One C lies 0.99 Å from a 3-fold site of O, with 2 O at 1.49 Å, 1 Ta at 2.02 Å and 2 Hf at 2.37 to 2.79 Å. Those two atoms are 2.02 Å apart.", "energy_eV": {"HSE06": 6104.704}, "of_which_Kumagai_Oba_correction_eV": 0.658, "nearest_atoms": ["Ta -0.87 -0.50 -0.06", "C 0.87 0.50 0.06", "O 1.16 -0.96 0.06", "O 0.44 0.53 1.48", "O -1.20 -1.88 -1.40", "O -2.08 0.69 0.96", "O -1.55 0.62 -1.59", "O -1.52 -1.91 1.24", "Hf 2.50 2.18 -0.36", "O 3.17 0.72 1.04", "Hf 2.05 -0.81 2.22"], "next_state_found": {"method": "HSE06", "higher_by_eV": {"HSE06": 0.13}, "net_spin_μB": 0, "structure": "One O lies between the sites, with 1 C at 1.28 Å, 3 Hf at 2.19 to 2.70 Å and 4 O at 2.53 to 2.73 Å. One C lies 0.70 Å from a 3-fold site of O, with 1 O at 1.28 Å, 1 Ta at 2.23 Å and 2 Hf at 2.23 to 2.69 Å. One Ta lies on a 7-fold site of Hf, with 6 O at 1.93 to 2.20 Å and 1 C at 2.23 Å. A 3-fold site of O is empty, 1.02 Å from the O, 2.23 Å from the C and 4.03 Å from the Ta."}}, {"method": "HSE06", "charge": 2, "stable_for_fermi_levels_eV": [2.51, 2.65], "net_spin_μB": 1, "structure": "One Ta lies on a 7-fold site of Hf, with 6 O at 1.98 to 2.19 Å and 1 C at 2.05 Å. One C lies 0.85 Å from a 3-fold site of O, with 1 O at 1.43 Å, 1 Ta at 2.05 Å and 1 Hf at 2.27 Å. Those two atoms are 2.05 Å apart. Its largest moments, in μB, are 0.67 on C.", "energy_eV": {"HSE06": 6107.214}, "of_which_Kumagai_Oba_correction_eV": 0.253, "nearest_atoms": ["Ta -0.64 -0.80 -0.09", "C 0.64 0.80 0.09", "O 0.48 0.33 1.43", "O -1.16 -2.14 -1.45", "O 1.09 -1.76 0.23", "O -1.53 -2.16 1.19", "O -2.01 0.39 0.92", "O -1.47 0.34 -1.65", "Hf 2.51 1.99 -0.41", "O 3.14 0.46 0.93", "O 1.29 3.52 0.22"], "next_state_found": {"method": "HSE06", "higher_by_eV": {"HSE06": 0.07}, "net_spin_μB": 1, "structure": "One C lies 0.74 Å from a 3-fold site of O, with 1 O at 1.44 Å, 1 Ta at 2.11 Å and 1 Hf at 2.18 Å. One Ta lies on a 7-fold site of Hf, with 6 O at 1.98 to 2.20 Å and 1 C at 2.11 Å. Those two atoms are 2.11 Å apart. Its largest moments, in μB, are 0.68 on C."}}, {"method": "HSE06", "charge": 1, "stable_for_fermi_levels_eV": null, "net_spin_μB": 0, "structure": "One C lies 0.44 Å from a 4-fold site of O, with 1 O at 1.56 Å, 1 Ta at 2.00 Å and 3 Hf at 2.25 to 2.37 Å. One Ta lies on a 7-fold site of Hf, with 6 O at 1.94 to 2.34 Å and 1 C at 2.00 Å. Those two atoms are 2.00 Å apart.", "energy_eV": {"HSE06": 6109.904}, "of_which_Kumagai_Oba_correction_eV": 0.028}, {"method": "HSE06", "charge": 0, "stable_for_fermi_levels_eV": null, "net_spin_μB": 1, "structure": "One C lies on a 4-fold site of O, with 1 Ta at 2.03 Å, 3 Hf at 2.25 to 2.34 Å and 7 O at 2.53 to 2.90 Å. One Ta lies on a 7-fold site of Hf, with 6 O at 1.95 to 2.26 Å and 1 C at 2.03 Å. Those two atoms are 2.03 Å apart. Its largest moments, in μB, are 0.68 on C.", "energy_eV": {"HSE06": 6112.54}, "of_which_Kumagai_Oba_correction_eV": 0}, {"method": "HSE06", "charge": -1, "stable_for_fermi_levels_eV": [2.65, 5.52], "net_spin_μB": 0, "structure": "One C lies on a 4-fold site of O, with 1 Ta at 1.95 Å, 3 Hf at 2.17 to 2.22 Å and 4 O at 2.62 to 2.74 Å. One Ta lies on a 7-fold site of Hf, with 1 C at 1.95 Å and 6 O at 2.01 to 2.27 Å. Those two atoms are 1.95 Å apart.", "energy_eV": {"HSE06": 6115.155}, "of_which_Kumagai_Oba_correction_eV": 0.151, "nearest_atoms": ["C -0.27 -0.67 -0.66", "Ta 0.27 0.67 0.66", "O 1.47 2.15 -0.01", "O 1.99 -0.33 1.00", "O -1.24 1.79 1.65", "Hf -1.86 -1.82 0.27", "Hf 0.70 -2.25 -1.86", "O -0.75 -0.78 1.98", "Hf -1.43 0.28 -2.28", "O 1.04 1.36 2.63", "O -0.85 1.87 -0.91", "O -2.70 -1.19 -1.60", "O 0.11 -0.84 -3.37", "O -0.83 -3.46 -0.90"], "next_state_found": {"method": "HSE06", "higher_by_eV": {"HSE06": 0.11}, "net_spin_μB": 0, "structure": "One C lies on a 4-fold site of O, with 1 Ta at 1.95 Å, 3 Hf at 2.17 to 2.22 Å and 5 O at 2.63 to 2.76 Å. One Ta lies on a 7-fold site of Hf, with 1 C at 1.95 Å and 6 O at 2.01 to 2.28 Å. Those two atoms are 1.95 Å apart."}}, {"method": "HSE06", "charge": -2, "stable_for_fermi_levels_eV": [5.52, 5.69], "net_spin_μB": 1, "structure": "One C lies on a 4-fold site of O, with 1 Ta at 2.03 Å, 3 Hf at 2.14 to 2.19 Å and 4 O at 2.65 to 2.74 Å. One Ta lies on a 7-fold site of Hf, with 1 C at 2.03 Å and 6 O at 2.07 to 2.28 Å. Those two atoms are 2.03 Å apart. Its largest moments, in μB, are 0.60 on Ta.", "energy_eV": {"HSE06": 6120.678}, "of_which_Kumagai_Oba_correction_eV": 0.48, "nearest_atoms": ["C -0.25 -0.70 -0.69", "Ta 0.25 0.70 0.69", "O 1.50 2.19 -0.03", "O 2.04 -0.36 1.01", "Hf -1.83 -1.80 0.25", "Hf 0.70 -2.23 -1.86", "O 1.03 1.35 2.62", "Hf -1.40 0.27 -2.27", "O -1.31 1.84 1.73", "O -0.76 -0.80 1.99", "O -0.85 1.87 -0.93", "O -2.73 -1.16 -1.59", "O 0.13 -0.83 -3.40", "O -0.82 -3.48 -0.90", "O 2.53 -1.26 -1.64"]}, {"method": "HSE06", "charge": -3, "stable_for_fermi_levels_eV": null, "net_spin_μB": 0, "structure": "One C lies on a 4-fold site of O, with 1 Ta at 2.00 Å and 3 Hf at 2.09 to 2.19 Å. One Ta lies on a 7-fold site of Hf, with 1 C at 2.00 Å and 6 O at 2.09 to 2.28 Å. Those two atoms are 2.00 Å apart.", "energy_eV": {"HSE06": 6126.67}, "of_which_Kumagai_Oba_correction_eV": 0.971}, {"method": "HSE06", "charge": -4, "stable_for_fermi_levels_eV": null, "net_spin_μB": 1, "structure": "One C lies on a 4-fold site of O, with 1 Ta at 2.08 Å, 3 Hf at 2.10 to 2.17 Å and 1 O at 2.70 Å. One Ta lies 0.43 Å from a 7-fold site of Hf, with 6 O at 2.01 to 2.68 Å and 1 C at 2.08 Å. Those two atoms are 2.08 Å apart. Its largest moments, in μB, are 0.54 on Ta and 0.12 on Hf.", "energy_eV": {"HSE06": 6132.775}, "of_which_Kumagai_Oba_correction_eV": 1.641}, {"method": "HSE06", "charge": -5, "stable_for_fermi_levels_eV": null, "net_spin_μB": 0, "structure": "One C lies on a 4-fold site of O, with 1 Ta at 2.08 Å, 3 Hf at 2.09 to 2.18 Å and 1 O at 2.70 Å. One Ta lies 0.56 Å from a 7-fold site of Hf, with 5 O at 2.02 to 2.39 Å, 1 C at 2.08 Å and 1 Hf at 2.70 Å. Those two atoms are 2.08 Å apart.", "energy_eV": {"HSE06": 6138.734}, "of_which_Kumagai_Oba_correction_eV": 2.496}, {"method": "HSE06", "charge": -6, "stable_for_fermi_levels_eV": null, "net_spin_μB": 1, "structure": "One C lies on a 4-fold site of O, with 3 Hf at 2.15 to 2.19 Å, 1 Ta at 2.18 Å and 3 O at 2.67 to 2.77 Å. One Ta lies 0.74 Å from a 7-fold site of Hf, with 4 O at 1.96 to 2.43 Å and 1 C at 2.18 Å. Those two atoms are 2.18 Å apart. Its largest moments, in μB, are 0.30 on Hf and 0.29 on Hf.", "energy_eV": {"HSE06": 6145.836}, "of_which_Kumagai_Oba_correction_eV": 3.23}], "search": {"charges_tried": [-7, -6, -5, -4, -3, -2, -1, 0, 1, 2, 3, 4, 5, 6, 7, 8], "r2SCAN_relaxations_in_the_small_cell": 930, "r2SCAN_relaxations_in_the_main_cell": 109, "HSE06_relaxations": 57}, "host_crystal": {"lattice": "relaxed in r²SCAN", "primitive_cell_Å": ["5.1140 0.0000 -0.0063", "0.0000 5.1815 0.0000", "-0.8642 0.0000 5.2243"], "atoms_Å": ["Hf 0.8923 0.2168 1.5230", "Hf 3.3574 4.9648 3.6950", "Hf 3.7896 2.8075 1.0828", "Hf 0.4602 2.3740 4.1351", "O -0.1845 3.8465 2.7241", "O 4.4343 1.3350 2.4938", "O 4.0022 1.2557 5.1060", "O 0.2476 3.9258 0.1120", "O 1.6318 0.8613 3.4243", "O 2.6180 4.3202 1.7937", "O 2.1859 3.4521 4.4058", "O 2.0639 1.7294 0.8121"], "static_permittivity_in_r2SCAN_xx_yy_zz": [19.8, 18.3, 15.0], "supercells": {"small": {"atoms": 96, "nearest_image_Å": 10.6}, "main": {"atoms": 144, "nearest_image_Å": 12.4, "matrix": [[-1, 2, -1], [1, 2, 1], [2, -1, -1]], "k_point": [0.23, -0.23, -0.208]}, "large": {"atoms": 288, "nearest_image_Å": 15.9}}}, "notes_on_the_results": {"notes_with_values_in_HSE06_unless_they_name_another_method": ["C_O–Ta_Hf(+7) has a charge correction of 3.9 eV, so its energy is less sure.", "C_O–Ta_Hf(+7) fits a point charge poorly, so its correction may be off by 0.3 eV, by a rough estimate.", "C_O–Ta_Hf(+5) has more of the host's atoms off their sites than at -1, so its further carriers may be held by the rearranged host as much as by the defect.", "C_O–Ta_Hf(+5) fits a point charge poorly, so its correction may be off by 0.2 eV, by a rough estimate.", "C_O(+6) has more of the host's atoms off their sites than at -2, so its further carriers may be held by the rearranged host as much as by the defect.", "C_O(+6) has a charge correction of 3.3 eV, so its energy is less sure.", "C_O(+6) fits a point charge poorly, so its correction may be off by 0.2 eV, by a rough estimate.", "C_O(+2) has another spin within 0.1 eV, so its spin is undecided.", "In HSE06 the host traps a hole by itself, 0.10 eV from the band's edge, so a further one that a defect holds no more than 0.05 eV deeper isn't counted."]}, "run_times": ["search of many r²SCAN relaxations, four at a time, in the small cell, 20 runs (96 atoms): 1,911 to 6,175 s each on 16 vCPUs (AMD EPYC, Intel Xeon).", "r²SCAN relaxation, in the main cell, 118 runs: 79 to 556 s each on 8 vCPUs (AMD EPYC, Intel Xeon).", "HSE06 band edges, in the primitive cell (12 atoms): 17 s on 32 vCPUs (AMD EPYC).", "r²SCAN band edges, in the primitive cell, 2 runs (12 atoms): 8 to 42 s each on 32 vCPUs (AMD EPYC).", "HSE06 relaxation, in the main cell, 58 runs: 7 to 41 s each on one H100.", "r²SCAN relaxation, in the large cell: 94 s on 32 vCPUs (AMD EPYC).", "r²SCAN relaxation, in the large cell, 9 runs: 8 to 14 s each on one H100.", "PBE0 relaxation, in the main cell, 10 runs: 6 to 13 s each on one H100.", "PBE0 band edges, in the primitive cell (12 atoms): 15 s on 32 vCPUs (AMD EPYC)."]}